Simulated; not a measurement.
{"series": "Capture at the levels of Au_Ga in zinc-blende GaAs", "what_changes": "the charge", "about": "These values are gathered from the members' own records, and the series may have further members that aren't given here. A pair of members is compared in the methods that have both. The methods disagree on it if two put it in opposite orders, each by more than any stated margin, and it's otherwise too close to tell if one is within that margin. Signs are counted likewise. A percentage is null where the mean size is within the margin. Agreement between methods doesn't show that they're right.", "quantities": [{"quantity": "the level above the valence band, in eV", "methods_and_checks": ["DFT, in supercells of 120 to 224 sites, with the screened hybrid HSE06, r²SCAN with 1/ε∞ of exact exchange (DD-r²SCAN), the middle-range hybrid HISS and plain r²SCAN. Each has its own band edges and its own curves, along the line between the two charges' minima. A small v is a vacancy. HSE06's levels passed their lab check, missing 55 measured ones, mostly in Si, Ge and GaN, by 0.13 eV on average (10% of the gap), while HISS's and r²SCAN's failed it. HSE06's differences within a host missed by 0.14 eV, nearly their own mean size, its only three in oxides were about 0.4 eV too shallow, and no gate oxide or silicon nitride was checked."], "members": [{"member": "(+1/0)", "note": "Its own record has further notes. It's outside the gap in HSE06, DD-r²SCAN and r²SCAN.", "HSE06": -0.04, "DD-r²SCAN": 0.0, "HISS": 0.03}, {"member": "(0/-1)", "note": "Its own record has further notes.", "HSE06": 0.41, "DD-r²SCAN": 0.45}, {"member": "(-1/-2)", "HSE06": 0.73, "HISS": 0.85, "r²SCAN": 0.61}]}, {"quantity": "the mean of the two charges' relaxation energies, in eV", "methods_and_checks": ["DFT, in supercells of 120 to 224 sites, with the screened hybrid HSE06, r²SCAN with 1/ε∞ of exact exchange (DD-r²SCAN), the middle-range hybrid HISS and plain r²SCAN. Each has its own band edges and its own curves, along the line between the two charges' minima. A small v is a vacancy. These missed their lab check: 20 in HSE06, mostly in GaN, were too large by 0.17 eV on average (53% of their mean), as an offset and not a factor, though changes within a host were good to 28%."], "members": [{"member": "(+1/0)", "note": "Its own record has further notes. r²SCAN's rests on an extended curve."}, {"member": "(0/-1)", "note": "Its own record has further notes."}, {"member": "(-1/-2)"}]}, {"quantity": "the classical barrier to capturing an electron, in eV, where the level is in the gap and the curves give one under 2.5", "methods_and_checks": ["DFT, in supercells of 120 to 224 sites, with the screened hybrid HSE06, r²SCAN with 1/ε∞ of exact exchange (DD-r²SCAN), the middle-range hybrid HISS and plain r²SCAN. Each has its own band edges and its own curves, along the line between the two charges' minima. A small v is a vacancy. These missed their lab check: half of 16 in HSE06 were 0.12 to 2.3 eV where the measured activation energy is under 0.09, so a high one doesn't show that the real capture is slow."], "members": [{"member": "(+1/0)", "note": "Its own record has further notes."}, {"member": "(0/-1)", "note": "Its own record has further notes. HSE06's, DD-r²SCAN's, HISS's and r²SCAN's rest on an extended curve."}, {"member": "(-1/-2)"}]}, {"quantity": "the classical barrier to capturing a hole, in eV, where the level is in the gap and the curves give one under 2.5", "methods_and_checks": ["DFT, in supercells of 120 to 224 sites, with the screened hybrid HSE06, r²SCAN with 1/ε∞ of exact exchange (DD-r²SCAN), the middle-range hybrid HISS and plain r²SCAN. Each has its own band edges and its own curves, along the line between the two charges' minima. A small v is a vacancy. These missed their lab check: half of 16 in HSE06 were 0.12 to 2.3 eV where the measured activation energy is under 0.09, so a high one doesn't show that the real capture is slow."], "members": [{"member": "(+1/0)", "note": "Its own record has further notes.", "HISS": 0.02}, {"member": "(0/-1)", "note": "Its own record has further notes. HSE06's, DD-r²SCAN's, HISS's and r²SCAN's rest on an extended curve."}, {"member": "(-1/-2)", "note": "HSE06's, DD-r²SCAN's, HISS's and r²SCAN's rest on an extended curve."}]}]}